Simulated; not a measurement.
{"formula": "Lu2Ti0.2Sn1.8O7", "space_group": "Fd-3m", "property": "random alloy", "of": {"alloy": "Lu2(Ti1-xSnx)2O7", "x": 0.9}, "method": {"name": "r²SCAN on a special quasirandom cell of 110 atoms, at 0 K and without the entropy of mixing; the gap is HSE06's without spin–orbit coupling, self-consistent on one k-point, plus what a dense mesh adds in the end members, and with degenerate band edges averaged", "program": "The DFT code, and icet 4.0 for the arrangement"}, "notes": ["In our tests two codes' mixing energies differed by up to 1.3 meV per atom, which here would be 0.08 eV in the interaction parameter.", "The cell holds only 2 Ti atoms, so it is a rough stand-in for a random alloy, above all for the bowing.", "The distances are means over each shared site's 6 nearest atoms."], "caution": "Some of these results are doubtful; see the notes after them.", "structure": {"origin_choice": 2, "cell": {"a": 10.272}, "sites": [["Lu", "16c", 0, 0, 0], [{"Ti": 0.1, "Sn": 0.9}, "16d", 0.5, 0.5, 0.5], ["O", "8a", 0.125, 0.125, 0.125], ["O", "48f", 0.4108, 0.125, 0.125]], "relaxed_in": "r²SCAN", "starting_structure": "one between the relaxed Lu2Ti2O7 and Lu2Sn2O7, both begun in the structure of Lu2Ti2O7, which is a calculated one from the Materials Project"}, "values": {"band_gap_eV": 4.63, "band_gap_with_spin_orbit_eV": 4.62, "gap_type": "direct", "valence_top_at": "Γ", "conduction_bottom_at": "Γ", "bowing_at_this_x_eV": -2.36, "end_members_gaps_in_this_structure_eV": {"Lu2Ti2O7": 4.32, "Lu2Sn2O7": 4.42}, "mixing_energy_meV_per_atom": 1.9, "interaction_parameter_eV_per_shared_site": 0.117, "formation_energy_eV_per_atom": -2.871, "density_g_per_cm3": 8.4, "volume_Å3_per_atom": 12.32, "volume_above_vegards_law_percent": 0.1, "mean_nearest_neighbour_distances_Å": {"Ti–O": 1.96, "Sn–O": 2.04}}, "ground_state": {"method": "r²SCAN", "program": "dft", "energy_above_hull_meV_per_atom": 4}, "notes_on_the_results": {"notes": ["The gap lies 0.2 eV above the line between the end members', and may be too wide by about as much, since so small a cell lacks the larger clusters that would narrow it. The bowing is in the same doubt.", "The structure is the supercell's average, in Lu2Ti2O7's symmetry, and the atoms lie up to 0.34 Å from its sites. A learned potential took the relaxation's first steps, and DFT finished it.", "The formation energy is relative to hcp Lu (ferromagnetic in r²SCAN, unlike the real metal; the moments lower that metal by about 25 meV per Lu atom), grey Sn, ω-Ti (lower in r²SCAN than its usual form) and O₂ molecules."], "on_the_method": {"known_error": "In our tests on 35 oxides of early transition metals to which it gave over 4 eV, HSE06's gap was always wider than the measured one, mostly an edge of absorption, by 1.0 eV on average."}}, "run_times": {"this_property": ["r²SCAN single point (22 atoms, 4×4×4 k-mesh, spin-polarised): 3 s on one H100 GPU.", "r²SCAN single point (22 atoms, 6×6×6 k-mesh): 14 s on 4 vCPUs (Intel Xeon 6975P-C).", "r²SCAN relaxation (22 atoms, 4×4×4 k-mesh, 5 steps): 19 s on 4 vCPUs (Intel Xeon Platinum 8488C).", "r²SCAN single point with band energies, 2 runs (22 atoms, 4×4×4 k-mesh): 11 s (bands at 5 k-points) and 12 s (bands at 20 k-points) on 4 vCPUs.", "The learned potential PET-MAD, first guess at the structure, which DFT may not use (22 atoms): 17 s on 4 vCPUs (AMD EPYC).", "r²SCAN single point, 5 runs (22 atoms): from 11 s (5×5×5 k-mesh) to 23 s (40 k-points) on 4 vCPUs (Intel Xeon), summing to 95 s.", "r²SCAN relaxation, 3 runs (22 atoms): from 11 s (3×3×3 k-mesh, 2 steps) to 18 s (4×4×4 k-mesh, 4 steps) on 4 vCPUs (Intel Xeon), summing to 45 s.", "r²SCAN relaxation (110 atoms, 2×2×2 k-mesh, 9 steps): 2.1 min on 16 vCPUs (Intel Xeon).", "r²SCAN single point with band energies, 4 runs (22 atoms): from 10 s (5 k-points, bands at 3 k-points) to 19 s (4×4×4 k-mesh, bands at 20 k-points) on 4 vCPUs (Intel Xeon), summing to 53 s.", "r²SCAN single point with band energies (110 atoms, 1 k-point, bands at 16 k-points): 94 s on 16 vCPUs (Intel Xeon).", "The learned potential PET-MAD, relaxations of the shaken end members, with the choice of their supercell (110 atoms): 51 s on 4 vCPUs (Intel Xeon).", "HSE06 single point with band energies, 4 runs (22 atoms, bands at 3 k-points): from 25 s (3×3×3 k-mesh) to 59 s (5 k-points) on 16 vCPUs (Intel Xeon), summing to 2.8 min.", "icet and the learned potential PET-MAD, search for a special quasirandom structure, and its relaxation to start DFT from (110 atoms): 74 s on 4 vCPUs (AMD EPYC).", "r²SCAN+SOC single point with band energies, 2 runs (22 atoms, 5 k-points, bands at 3 k-points): 25 to 28 s each on 4 vCPUs (Intel Xeon).", "HSE06 single point with unfolded bands (110 atoms, 1 k-point, bands at 3 k-points): 33 min on 16 vCPUs (Intel Xeon).", "Together these used 11 vCPU-hours and 3 s of an H100.", "Its runs, timed or not, include those on its pure end members."]}}